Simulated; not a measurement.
{"formula": "Y2IrCu3Ge4", "space_group": "P-4m2", "property": "relaxed structure and formation energy", "method": {"name": "r²SCAN", "program": "dft", "known_error": "On alloys and other crystals with few anions or none in our tests, it missed measured formation enthalpies by 0.05 eV per atom and volumes by 1.5% on average. Its competing phases and elements may have used any of our builds. Put on one zero, their energies agreed within 0.13 meV per atom in nine of ten, but about one magnetic run in fifty ended in another state."}, "notes": ["A learned potential took the relaxation's first steps, and DFT finished it. No distortion of lower symmetry was looked for, except any that an order of spins or orbitals brings, so the crystal may be unstable against one.", "The values with spin–orbit coupling rest on a further run, with no atom moved. All the others leave it out.", "The hull is built from a list of measured and predicted phases of these elements, in the same method. Most of those were relaxed by a learned potential and then loosely by DFT, which in a few left the potential's cell as it was.", "In our tests the cohesive energies of 22 transition metals missed by 0.4 eV per atom on average, and a compound carries its elements' errors in proportion.", "The states at the Fermi level are averaged over about 0.1 eV.", "A label such as Cu1 counts that element's sites, in the structure's order.", "The formation energy is relative to hcp Y (ferromagnetic in r²SCAN, unlike the real metal; the moments lower that metal by about 40 meV per Y atom), fcc Ir, fcc Cu and diamond Ge.", "Our list of phases has no other structure of this formula, so none was compared."], "values": {"formation_energy_eV_per_atom": -0.551, "energy_above_hull_meV_per_atom": 75, "cohesive_energy_eV_per_atom": 4.81, "band_gap_eV": 0.0, "states_at_fermi_level_per_eV_per_atom": 0.35, "unenhanced_sommerfeld_coefficient_mJ_per_K2_per_mol_of_atoms": 0.82, "density_g_per_cm3": 8.32, "volume_Å3_per_atom": 16.98, "magnetic_order": "none", "formation_energy_with_spin_orbit_eV_per_atom": -0.549, "band_gap_with_spin_orbit_eV": 0.0, "states_at_fermi_level_with_spin_orbit_per_eV_per_atom": 0.34, "dimensions_of_bonding": 3, "is_polar": false, "nearest_neighbours_Å": {"Cu–Ge": 2.34, "Ir–Ge": 2.46, "Y–Ge": 3.13}, "neighbours": {"Y": "8 Ge (4 at 3.13 and 4 at 3.24 Å), 6 Cu (4 at 3.14 and 2 at 3.25 Å) and 2 Ir at 3.25 Å [1 more Ge at 3.88 Å]", "Ir": "4 Ge at 2.46 Å, 4 Cu at 2.91 Å and 4 Y at 3.25 Å", "Cu1": "4 Ge at 2.46 Å, 4 Ir at 2.91 Å and 4 Y at 3.25 Å", "Cu2": "5 Ge (1 at 2.34 and 4 at 2.44 Å) and 4 Y at 3.14 Å", "Ge1 and Ge2": "4 Cu at 2.44 Å, 4 Ge at 2.91 Å and 4 Y at 3.24 Å [distorted cuboctahedron]", "Ge3": "3 Cu (1 at 2.34 and 2 at 2.46 Å), 2 Ir at 2.46 Å and 4 Y at 3.13 Å"}, "shortest_distances_of_other_pairs_Å": {"Cu–Cu": 3.93}, "lowest_mixture_of_other_formulas": [{"formula": "YCu2Ge2", "space_group": "I4/mmm", "share_of_atoms": 0.5, "formation_energy_eV_per_atom": -0.552, "structure_is_from": "the Materials Project"}, {"formula": "YIrGe2", "space_group": "Immm", "share_of_atoms": 0.4, "formation_energy_eV_per_atom": -0.875, "structure_is_from": "the Materials Project"}, {"formula": "Cu", "share_of_atoms": 0.1}], "energy_above_that_mixture_meV_per_atom": 75}, "structure": {"cell": {"a": 4.112, "c": 10.046}, "sites": [["Y", "2g", 0, 0.5, 0.2512], ["Ir", "1a", 0, 0, 0], ["Cu", "1b", 0.5, 0.5, 0], ["Cu", "2g", 0, 0.5, 0.6315], ["Ge", "1c", 0.5, 0.5, 0.5], ["Ge", "1d", 0, 0, 0.5], ["Ge", "2g", 0, 0.5, 0.8649]], "relaxed_in": "r²SCAN", "before_relaxation": {"source": "a calculated one from the Alexandria database", "space_group": "P-4m2", "cell": {"a": 4.118, "c": 10.271}, "sites": [["Y", "2g", 0, 0.5, 0.2473], ["Ir", "1a", 0, 0, 0], ["Cu", "1b", 0.5, 0.5, 0], ["Cu", "2g", 0, 0.5, 0.6346], ["Ge", "1c", 0.5, 0.5, 0.5], ["Ge", "1d", 0, 0, 0.5], ["Ge", "2g", 0, 0.5, 0.8649]]}}, "notes_on_the_results": {"notes": ["No lower state came from starting with parallel or opposed spins."]}, "run_times": {"relaxation_and_ground_state": ["The learned potential PET-MAD, first guess at the structure, which DFT may not use (10 atoms): 14 s on 4 vCPUs (AMD EPYC).", "r²SCAN single point, 10 runs: from 10 s (10 atoms, 200 k-points, light settings) to 46 s (20 atoms, 98 k-points, spin-polarised, light settings) on 4 vCPUs (AMD EPYC), summing to 3.6 min.", "r²SCAN single point (20 atoms, 128 k-points, spin-polarised, light settings): 19 s on 16 vCPUs (AMD EPYC).", "r²SCAN relaxation (10 atoms, 256 k-points, 5 steps): 10 s on 16 vCPUs (Intel Xeon).", "r²SCAN single point with band energies (10 atoms, 256 k-points, bands at 148 k-points): 15 s on 16 vCPUs (AMD EPYC).", "r²SCAN single point with density of states (10 atoms, 147 k-points, 1,176-point k-mesh for the density of states): 29 s on 4 vCPUs (AMD EPYC).", "r²SCAN+SOC single point with density of states (10 atoms, 147 k-points, 1,176-point k-mesh for the density of states): 30 s on 16 vCPUs (AMD EPYC).", "Together these used 37 vCPU-minutes."]}}